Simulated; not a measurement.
{"material": "amorphous Si₁₀Se₉₀", "nominal_atomic_percent": {"Se": 90.0, "Si": 10.0}, "how_its_cells_were_made": "A learned potential (a NEP) cooled 6 melts of about 100 atoms (starting temperature 1200 K) at 0.7 K/ps, under 0.3 GPa, and another, PET-MAD, annealed them. VASP, in r²SCAN+rVV10 without spin, then relaxed each glass's atoms and volume at 0 K. The melts were cooled under a load, which was chosen to bring six trial glasses near their measured densities. So fast a quench leaves more disorder than a real glass has, and the composition may really crystallise or unmix.", "cell": "Number 6 of 6. One cell's values scatter about the glass's.", "atoms_in_the_cell": {"Se": 90, "Si": 10}, "structure": {"method": "A learned potential's quench, last relaxed in r²SCAN+rVV10 by our DFT code.", "cubic_cell_side_angstrom": 14.589, "positions_angstrom": {"Se": [[13.12, 0.24, 7.22], [13.8, 3.8, 8.2], [10.69, 12.46, 3.98], [11.19, 2.95, 5.71], [1.76, 2.29, 14.32], [2.17, 11.4, 11.23], [10.06, 7.39, 10.02], [5.8, 12.74, 11.56], [5.34, 11.15, 5.51], [12.26, 10.9, 10.4], [13.76, 12.58, 1.22], [3.95, 4.0, 11.88], [3.05, 13.92, 6.83], [11.32, 0.12, 3.36], [10.33, 11.43, 1.94], [2.74, 13.57, 10.49], [10.89, 14.03, 6.98], [3.17, 11.65, 6.39], [8.68, 5.84, 11.12], [8.53, 4.17, 3.74], [1.85, 9.66, 0.34], [2.42, 13.11, 14.11], [9.47, 7.87, 2.99], [2.05, 6.53, 12.99], [13.19, 10.17, 4.86], [0.18, 13.56, 4.62], [4.97, 2.84, 4.22], [11.89, 10.05, 8.33], [1.93, 5.64, 4.56], [9.69, 9.07, 12.84], [8.14, 13.17, 11.37], [3.5, 7.06, 9.91], [11.43, 3.46, 11.02], [12.48, 10.6, 1.35], [13.66, 6.36, 10.91], [7.97, 3.78, 7.41], [2.4, 3.24, 10.27], [11.27, 13.13, 10.29], [7.94, 0.84, 1.2], [8.08, 0.85, 4.99], [3.96, 3.03, 2.05], [4.95, 0.61, 13.38], [0.72, 14.25, 9.46], [6.56, 11.95, 0.77], [6.42, 12.45, 8.15], [11.18, 2.9, 1.47], [8.79, 5.53, 0.31], [4.8, 10.02, 3.53], [11.76, 8.26, 13.6], [3.66, 7.99, 7.72], [0.03, 7.34, 7.54], [6.72, 5.79, 9.96], [9.88, 7.38, 5.27], [5.63, 3.8, 0.63], [0.87, 12.19, 2.79], [8.59, 10.6, 5.83], [12.36, 6.08, 12.9], [5.18, 1.18, 9.68], [12.45, 14.12, 12.0], [0.94, 8.59, 12.93], [5.96, 6.44, 3.01], [4.08, 7.23, 13.94], [6.23, 5.17, 6.58], [10.53, 2.12, 9.28], [6.45, 10.21, 13.74], [0.55, 8.96, 4.19], [5.68, 11.06, 9.89], [0.65, 11.97, 12.93], [4.53, 11.69, 1.91], [14.05, 0.94, 10.95], [10.91, 6.07, 8.24], [8.64, 11.71, 7.88], [0.08, 2.52, 3.22], [2.95, 7.89, 1.34], [1.66, 0.15, 0.93], [0.03, 5.36, 1.19], [11.0, 5.21, 1.16], [12.8, 2.24, 14.48], [9.16, 12.69, 13.44], [3.96, 2.92, 8.58], [7.34, 1.55, 7.16], [9.65, 0.23, 14.27], [7.86, 8.48, 14.36], [1.61, 9.1, 7.74], [2.05, 0.33, 4.91], [8.03, 8.34, 6.3], [7.47, 2.81, 12.4], [13.02, 5.78, 4.58], [5.48, 7.6, 10.96], [13.57, 11.17, 6.93]], "Si": [[8.18, 6.04, 2.5], [6.57, 1.92, 14.32], [0.22, 7.0, 5.3], [0.03, 3.08, 1.0], [6.38, 4.63, 4.35], [5.35, 2.18, 11.75], [10.34, 0.89, 5.27], [0.14, 4.8, 3.41], [12.19, 2.28, 7.67], [12.39, 4.98, 9.6]]}}, "density": {"method": "The volume that VASP's r²SCAN+rVV10 gave after the learned potential's quench.", "known_error": "It was about 4% under the measured density in 32 chalcogenide glasses and films.", "g_per_cm3": 3.95}, "thermal_conductivity": {"method": "Calculated by the harmonic theory of Allen and Feldman, in r²SCAN+rVV10 without spin, by our plane-wave PAW DFT code. That relaxed the cell's atoms again at its volume, to 0.003 eV/Å, and found its force constants by perturbation theory, at 300 eV and Γ. They were interpolated to 4×4×4 wavevectors, with the long-ranged forces of the Born charges. A mode's diffusivity sums its couplings to the others by the heat flux, and we gave that sum's delta function a Gaussian's standard deviation of 0.38 meV, which is four spacings of the lower half of the modes. The modes have Bose–Einstein statistics, and the structure is frozen at every temperature. Anharmonicity, the long free paths of sound waves, any electrons' heat and a film's interfaces are left out.", "known_error": "It usually reads low, and it failed its check on changes. For about 35 chalcogenide glasses and films at room temperature, it gave a median of about 0.75 of the measured value, and 0.6 to 1.15 for eight in ten. Most bulk selenides read about 0.7, as did Ge₂Sb₂Te₅, the best-measured film, while one laboratory's films and two Te-rich glasses mostly read high. It followed the changes among bulk Ge–Ga–Se glasses, but among like tellurides it did worse than assuming none. Other temperatures are unchecked, and many such glasses soften or crystallise below 600 K.", "at_300_k_w_per_m_k": 0.12, "along_x_y_and_z_at_300_k_w_per_m_k": [0.108, 0.121, 0.131], "by_temperature_w_per_m_k": {"100 K": 0.11, "150 K": 0.115, "200 K": 0.118, "250 K": 0.119, "300 K": 0.12, "400 K": 0.121, "500 K": 0.121, "600 K": 0.121}}, "dielectric_response": {"method": "Perturbation theory in r²SCAN+rVV10 by our DFT code, on one shifted k-point, with the ions' part from the harmonic modes at Γ. One soft mode can dominate that part in a cell.", "known_error": "These weren't checked against measurements, and defect levels in a quenched cell's gap can inflate them. In 99 chalcogenide cells the electronic constant was a median 6% above that of a method in VASP, and the static one 9%.", "electronic_dielectric_constant": 6.31, "static_dielectric_constant": 7.49, "mean_born_charges_e": {"Se": -0.25, "Si": 2.23}}, "run_times": ["r²SCAN+rVV10 relaxation, perturbation theory with a field and Allen–Feldman sums in our DFT code (100 atoms): 1,243 s on 16 vCPUs (AMD EPYC)."]}